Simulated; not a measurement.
{"formula": "Te2O5", "space_group": "P2_1", "property": "point defect", "of": {"defect": "Cl on O's site", "site": ["O", "2a", 0.1223, 0.3467, 0.4885]}, "method": {"name": "HSE06 supercell at one k-point, with the atoms held where r²SCAN left them after a search in PBEsol, and corrected for its size", "program": "VASP 6.6.1, with our DFT code for the band gap and the permittivities, and pydefect 0.10.1 for the correction", "known_error": "Twenty donors' levels were 0.13 eV from measured ones on average, but the eight deeper than 0.1 eV were 0.3 off and the worst 1.2."}, "notes": ["Charges from +1 to −1 were calculated, in a supercell of 56 atoms whose images lie 9.5 Å apart. There, at one mean-value k-point, away from Γ, VASP relaxed eleven defect structures with PBEsol, and then, with r²SCAN, the best at each charge that the defect held. A relaxation stops, often at its first step in the second functional, once it is predicted to gain under 4 meV more in the first or 8 meV in the second, and that gain is counted. One that runs out of steps may have up to 50 meV left. The size correction (after Kumagai and Oba) uses a static permittivity of 8.6 to 18.9 by axis. Of three sites it is on the one that is lowest at a charge of +1, by 1.16 and 1.63 eV in PBEsol. Its other charges were started only there, and on another site its levels may differ. Of the five sites that O has, only three were calculated.", "Only the nearest neighbours are listed, so longer bonds may be left out.", "The remaining notes are on the crystal's structure and ground state.", "The gap in r²SCAN is typically 20 to 30% too narrow, by our tests."], "caution": "Some of these results are doubtful; see the notes after them.", "values": {"host_band_gap_eV": 3.17, "stable_charges": [1, -1], "transition_levels": [{"charges": "+1/-1", "above_valence_band_eV": 2.55, "below_conduction_band_eV": 0.62}]}, "structure": {"cell": {"a": 5.411, "b": 4.73, "c": 8.029, "beta": 103.83}, "sites": [["Te", "2a", 0.1378, 0, 0.3785], ["Te", "2a", 0.2562, 0.3866, 0.0106], ["O", "2a", 0.0336, 0.6477, 0.0966], ["O", "2a", 0.1223, 0.3467, 0.4885], ["O", "2a", 0.1676, 0.5798, 0.7932], ["O", "2a", 0.333, 0.2078, 0.2238], ["O", "2a", 0.4692, 0.1464, 0.9085]], "relaxed_in": "r²SCAN", "starting_structure": "a measured one from the Crystallography Open Database"}, "ground_state": {"method": "r²SCAN", "program": "our DFT code", "energy_above_hull_meV_per_atom": 0, "magnetic_order": "none"}, "notes_on_the_results": {"notes": ["VASP then ran HSE06 on two of the defect's structures and on the perfect cell, with the atoms held. Those are the states that were stable in r²SCAN or might become so, and the hybrid hasn't tested any other charge. The valence-band top is the perfect cell's highest level, moved by r²SCAN's step from its k-point to the true top, and the gap of 3.2 eV is HSE06's by our DFT code. These values leave out spin–orbit coupling, which hardly changes the ground state's gap.", "As the Fermi level rises through the gap, the defect's charge goes from +1 to −1. (+1/−1) lies 2.55 eV above the valence-band top and 0.62 eV below the conduction-band bottom. It takes more than one electron at once (negative U), and there the charge 0 lies 0.53 eV higher by a hydrogen-like estimate.", "Counting from the valence-band top, the study from r²SCAN's energies, in the same gap, has (+1/−1) at 2.59 eV.", "At a charge of +1, it has 2 Te at 2.41 to 2.77 Å and 3 O at 2.76 to 2.93 Å, where O had 2 Te at 1.87 to 2.09 Å and 3 O at 2.64 to 2.74 Å, and lies 0.7 Å off the site. At a charge of −1, it has 1 Te at 2.38 Å and 1 O at 2.81 Å, where O had 2 Te at 1.87 to 2.09 Å and 1 O at 2.72 Å, and lies 1.0 Å off the site, and one O atom has moved 0.7 Å off its site.", "HSE06 often makes so wide a gap too narrow, by a few tenths of an eV or, in the widest, by over 2 eV, so levels may lie further from one edge or both than is given, and one just inside the true gap may be missed."]}, "run_times": {"this_property": ["Our DFT code, r²SCAN single point (14 atoms, 48 k-points): 6 s on 4 vCPUs (AMD EPYC).", "Our DFT code, HSE06 single point with band energies (14 atoms, 48 k-points, bands at 2 k-points): 53 s on 16 vCPUs (AMD EPYC).", "Our DFT code, r²SCAN single point with band energies (14 atoms, 90 k-points, bands at 4 k-points): 9 s on 4 vCPUs (AMD EPYC).", "Our DFT code, r²SCAN DFPT Γ-point phonons, permittivity and Born charges with their ground state (14 atoms, 80 k-points, 80-point k-mesh for the density and further k-points of its own for the field's response): 26 s on 16 vCPUs (AMD EPYC).", "pydefect, finite-size charge corrections, 12 runs: 1 to 3 s each on 4 vCPUs, summing to 24 s.", "Its runs, timed or not, include those on the perfect crystal, and the semilocal search for the defect's structures."]}}